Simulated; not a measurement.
{"formula": "LaPtGa", "space_group": "Pnma", "property": "surface energy and work function", "of": {"face": "(0 0 1)", "termination": "Ga, with Pt at 0.20 Å beneath it as cut"}, "method": {"name": "r²SCAN on a slab", "program": "our DFT code", "known_error": "In our r²SCAN tests, work functions were 0.2 eV too low on average and up to 0.7 (37 faces of 16 crystals), and five elements' mean surface energies within 21% of measurement; compounds' are untested."}, "notes": ["The surface stress is rough: in our test on one face of a metal, it went from 0.8 to 1.9 N/m with the mesh and the thickness.", "The cut breaks 12.1 La–Ga (3.14 to 3.38 Å), 12.1 Pt–Ga (2.68 Å), 6.1 La–La (3.82 Å) and 6.1 La–Pt (2.99 Å) bonds per nm², for the two new faces together.", "The slab is bare and stoichiometric. A learned potential (PET-OMat) chose its cut and starting positions, from which r²SCAN relaxed it. A reconstruction may have been missed, and no other thickness was tried.", "The values leave out spin–orbit coupling."], "caution": "The crystal's structure or ground state is in some doubt; see the notes after the results.", "structure": {"cell": {"a": 7.28, "b": 4.54, "c": 7.839}, "sites": [["La", "4c", 0.0244, 0.25, 0.1948], ["Pt", "4c", 0.2848, 0.25, 0.9002], ["Ga", "4c", 0.1623, 0.25, 0.5746]], "relaxed_in": "r²SCAN", "starting_structure": "a calculated one from the Materials Project", "slab": {"atoms": 24, "thickness_A": 15.7, "surface_cell": {"a": 4.54, "b": 7.28, "gamma": 90.0}}}, "values": {"surface_energy_J_per_m2": 1.27, "work_function_eV": 3.92, "tensile_surface_stress_averaged_over_directions_N_per_m": 1.0, "outer_atoms_move_out_from_slab_middle_A": {"Ga": -0.06}}, "ground_state": {"method": "r²SCAN", "program": "our DFT code", "energy_above_hull_meV_per_atom": 0, "magnetic_order": "none"}, "notes_on_the_results": {"notes": ["Another cut of this face gives 1.35 J/m².", "The remaining notes are on the crystal's structure and ground state.", "Only estimates put some other structures of this formula higher, so one may still be lower. They rest partly on a stored DFT result in ABINIT's r²SCAN, shifted by a fit to the scale of our DFT code's r²SCAN, and partly on a structure that a learned potential relaxed, and DFT didn't."]}, "run_times": {"this_property": ["The learned potential PET-OMat, first guess at the structure, which DFT may not use (12 atoms): 11 s on 4 vCPUs (AMD EPYC).", "The learned potential PET-OMat, screening and relaxations of candidate slabs, 3 runs (at most 112 atoms): from 41 s (1 face) to 5.2 min (13 faces) on 16 vCPUs (AMD EPYC), summing to 6.6 min.", "Our DFT code, r²SCAN relaxation in a fixed cell, 4 runs (24 atoms, cell with vacuum): from 37 s (40 k-points, 5 steps) to 50 s (32 k-points, 7 steps) on 16 vCPUs (AMD EPYC), summing to 2.8 min.", "Our DFT code, r²SCAN single point, 7 runs: from 18 s (12 atoms, 756 k-points) to 48 s (24 atoms, 96 k-points, cell with vacuum) on 16 vCPUs (AMD EPYC), summing to 3.8 min.", "Together these used 3.5 vCPU-hours.", "These runs were for 4 cuts of its faces together."]}}